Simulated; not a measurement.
{"formula": "CoNi5Rh4", "space_group": "C2/m", "property": "orbital make-up of the electronic states", "method": {"name": "r²SCAN, with Löwdin's projections of the states", "program": "our DFT code", "known_error": "In our tests on 61 crystals, our DFT code and VASP agreed within 0.05 eV on a centre and 1 point on a share nine times in ten, but another choice of orbitals often changes a share by 10 to 60% of itself, and typically moves a centre by 0.1 eV, or by 0.3 for an early metal's d and 0.7 for a metal's p."}, "notes": ["Our DFT code projects the states on free atoms' orbitals, made orthogonal by Löwdin's method, and our own script averages over energy, so counts and shares are approximate.", "A shell's centre is the mean energy of the middle 80% of its filled states, over all its element's atoms, and its marks are the means around their 10% and 90% points. Its count includes its share of the bonds, so a formally empty shell has one too.", "Energies are from the Fermi level, and states are counted down to −12 eV. A shell may have gaps between its marks, so its centre is a mean and needn't be a level. Weight in a distant band can pull a mark far out, and the centre too.", "Densities of states are of both spins, and are converged to about 5%, except beside narrow peaks and in dips. Those at the Fermi level are averaged over about 0.1 eV, so beside a steep edge they take in its tail.", "The rest of the states lies in shells that aren't named, such as most elements' outer s, or in no orbital, as between the atoms. Most metals' empty p shells aren't projected on, so their neighbours' counts and shares take in part of that weight.", "The remaining notes are on the crystal's structure and ground state.", "r²SCAN puts the magnetic metals Cr, Fe and Co too low in energy beside many of their compounds, so one that has been made can seem unstable, most of all where that element is among its competing phases.", "r²SCAN can give a metal moments that are too large, or that the real one lacks, and can choose the wrong order."], "caution": "The crystal's structure or ground state is in some doubt; see the notes after the results.", "structure": {"cell": {"a": 13.204, "b": 3.661, "c": 5.142, "beta": 102.67}, "sites": [["Co", "2a", 0, 0, 0], ["Ni", "2c", 0, 0, 0.5], ["Ni", "4i", 0.2003, 0, 0.5969], ["Ni", "4i", 0.4002, 0, 0.2079], ["Rh", "4i", 0.1983, 0, 0.097], ["Rh", "4i", 0.4043, 0, 0.6998]], "relaxed_in": "r²SCAN", "starting_structure": "a calculated one from the Alexandria database"}, "values": {"filled_shells": {"Co 3d": {"electrons_per_atom": 7.6, "centre_eV": -3.05, "lower_mark_eV": -5.1, "upper_mark_eV": -0.8}, "Ni 3d": {"electrons_per_atom": 8.7, "centre_eV": -2.25, "lower_mark_eV": -4.3, "upper_mark_eV": -0.7}, "Rh 4d": {"electrons_per_atom": 8.3, "centre_eV": -3.06, "lower_mark_eV": -5.3, "upper_mark_eV": -0.7}}, "states_at_the_fermi_level_per_eV_per_atom": 0.87, "mean_states_per_eV_per_atom_in_ranges_from_the_fermi_level": {"−1.5 to 0 eV": 1.63, "−0.3 to 0 eV": 0.94, "0 to 0.3 eV": 0.92, "0 to 1.5 eV": 0.86}, "shares_at_the_fermi_level_percent": {"Ni 3d": 47, "Rh 4d": 37, "Co 3d": 8, "the rest": 9}, "states_at_the_fermi_level_per_eV_per_atom_of_its_element": {"Co 3d": 0.66, "Ni 3d": 0.81, "Rh 4d": 0.8}}, "ground_state": {"method": "r²SCAN", "program": "our DFT code", "energy_above_hull_meV_per_atom": 21, "magnetic_order": "ferromagnetic"}, "notes_on_the_results": {"notes": ["Within 1.5 eV of the Fermi level the density of states, per eV and atom and averaged over about 0.1 eV, is highest (2.33) at the lower end of that range. Within 1.5 eV of the Fermi level it is lowest (0.32) at the upper end of that range.", "The remaining notes are on the crystal's structure and ground state.", "The ground state leaves out spin–orbit coupling, which is strong on Rh, and can change or remove the moments, and with them the order and any gap."]}, "run_times": {"this_property": ["Our DFT code, r²SCAN single point with density of states (10 atoms, 700 k-points, 4,693-point k-mesh for the density of states, spin-polarised): 3.6 min on 16 vCPUs (AMD EPYC)."]}}